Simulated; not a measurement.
{"formula": "Ag8SF6", "space_group": "R-3", "property": "Seebeck coefficient against doping and temperature", "of": {"carriers": "holes"}, "method": {"name": "Boltzmann equation at a constant relaxation time, on HSE06's bands with spin–orbit coupling, as our own script fitted them to its levels and r²SCAN's", "program": "The DFT code and BoltzTraP2 26.3.1", "known_error": "In our tests on 16 doped crystals with gaps under 1 eV in r²SCAN, it missed 66 measured coefficients by 20 μV/K in the median, and nine in ten by under 70."}, "notes": ["BoltzTraP2 interpolated the bands from 175 k-points that symmetry leaves distinct, and misses further points near the edges by about 1 meV.", "Each mass is that of one parabolic band with as many holes and the same conductivity or Seebeck coefficient. Those are of the holes alone, and count the undoped crystal's own among them.", "The values without an axis are for grains of all orientations side by side.", "While one sign of carrier conducts, the coefficient depends on how the relaxation time changes with energy, and not on its length. The second set of values has scattering in proportion to the density of states, which in doped crystals missed measurements by more, nearly always falling short, and sometimes had the wrong sign.", "The highest power factor is sought among the dopings of 10¹⁷ to 10²¹ per cm³ that give the coefficient the carriers' own sign, and leave the Fermi level within 0.5 eV of the gap.", "Doping only moves the Fermi level in the static crystal's bands, which is crude at 10²¹ per cm³. Phonon drag and polarons are left out, and whether the crystal can be so doped or so heated isn't calculated.", "The remaining notes are on the crystal's structure and ground state.", "r²SCAN puts Cu's and Ag's filled d levels too high, so such a compound's gap is typically 1 to 2 eV too narrow, and can close."], "caution": "Some of these results are doubtful; see the notes after them.", "values": {"net_doping_per_cm3": [1e+18, 1e+19, 1e+20, 1e+21], "seebeck_coefficient_microvolt_per_K": {"300 K": [661, 464, 273, 120], "600 K": [751, 553, 356, 163], "900 K": [491, 577, 382, 183]}, "seebeck_coefficient_with_scattering_by_density_of_states_microvolt_per_K": {"300 K": [573, 375, 186, 57], "600 K": [692, 497, 302, 138], "900 K": [-549, 461, 360, 176]}, "seebeck_coefficient_by_axis_microvolt_per_K": {"a": {"300 K": [664, 467, 277, 124], "600 K": [754, 556, 359, 166], "900 K": [506, 580, 385, 185]}, "c": {"300 K": [656, 458, 268, 114], "600 K": [744, 546, 349, 157], "900 K": [461, 571, 376, 177]}}, "conductivity_over_relaxation_time_1e18_per_ohm_m_s": {"300 K": [0.017, 0.17, 1.6, 13], "600 K": [0.012, 0.12, 1.2, 11], "900 K": [0.012, 0.099, 0.97, 8.9]}, "conductivity_over_relaxation_time_by_axis_1e18_per_ohm_m_s": {"a": {"300 K": [0.017, 0.16, 1.6, 13], "600 K": [0.012, 0.12, 1.2, 11], "900 K": [0.013, 0.1, 0.99, 9.1]}, "c": {"300 K": [0.018, 0.18, 1.7, 13], "600 K": [0.012, 0.12, 1.2, 10], "900 K": [0.012, 0.095, 0.94, 8.4]}}, "undoped_seebeck_coefficient_microvolt_per_K": {"600 K": -616, "900 K": -449}, "undoped_seebeck_coefficient_with_scattering_by_density_of_states_microvolt_per_K": {"600 K": -902, "900 K": -601}, "undoped_seebeck_coefficient_by_axis_microvolt_per_K": {"a": {"600 K": -604, "900 K": -438}, "c": {"600 K": -637, "900 K": -470}}, "undoped_conductivity_over_relaxation_time_1e18_per_ohm_m_s": {"600 K": 0.00023, "900 K": 0.014}, "undoped_conductivity_over_relaxation_time_by_axis_1e18_per_ohm_m_s": {"a": {"600 K": 0.00023, "900 K": 0.014}, "c": {"600 K": 0.00025, "900 K": 0.015}}, "undoped_carriers_of_each_sign_per_cm3": {"600 K": 3000000000000000.0, "900 K": 1.9e+17}, "fermi_level_below_the_valence_band_top_eV": {"300 K": [-0.13, -0.07, -0.01, 0.08], "600 K": [-0.33, -0.21, -0.09, 0.05], "900 K": [-0.55, -0.37, -0.19, 0.0]}, "conductivity_mass_in_electron_masses": {"300 K": [1.7, 1.7, 1.7, 2.1], "600 K": [2.3, 2.3, 2.3, 2.6], "900 K": [2.9, 2.9, 2.9, 3.2]}, "seebeck_mass_in_electron_masses": {"300 K": [3.7, 3.7, 3.8, 4.5], "600 K": [3.7, 3.7, 3.7, 3.5], "900 K": [3.0, 3.0, 3.0, 2.7]}, "highest_power_factor_over_relaxation_time_1e10_W_per_m_K2_s": {"300 K": 20, "600 K": 29, "900 K": 30}, "doping_at_that_power_factor_per_cm3": {"300 K": 8e+20, "600 K": 8e+20, "900 K": 9e+20}, "seebeck_coefficient_at_that_power_factor_microvolt_per_K": {"300 K": 136, "600 K": 182, "900 K": 193}, "gap_of_these_bands_eV": 1.08}, "structure": {"cell": {"a": 9.151, "c": 9.879}, "sites": [["Ag", "6c", 0, 0, 0.3502], ["Ag", "18f", 0.0204, 0.2249, 0.1441], ["S", "3a", 0, 0, 0], ["F", "18f", 0.0227, 0.2583, 0.6162]], "relaxed_in": "r²SCAN", "starting_structure": "a calculated one from the Alexandria database"}, "ground_state": {"method": "r²SCAN", "program": "dft", "energy_above_hull_meV_per_atom": 11, "magnetic_order": "none"}, "notes_on_the_results": {"notes": ["The bands are r²SCAN's, corrected by a fit to HSE06's own levels at 36 k-points. Near the edges the fit misses a point that is left out of it by about 2 meV, on average.", "The bands have a gap of 1.08 eV, against a gap of 0.30 eV in r²SCAN with spin–orbit coupling.", "Within 0.3 eV of their top, the valence bands have maxima at the zone-boundary point k = (0.5, 0, 0.5) (3 valleys), at the zone-boundary point k = (0.5, 0.5, 0) (3 valleys, 0.07 eV lower) and at Γ (one valley, 0.25 eV lower). Here k is in the reciprocal axes of the conventional cell. Valleys with a barrier of under 15 meV between them count as one.", "The undoped crystal's own electrons and holes change the coefficient by 10 μV/K or more up to 10¹⁸ per cm³ at 900 K, and the second set's often at heavier doping and lower temperature too. Those values hang on the gap, and on giving electrons and holes the same relaxation time.", "The undoped values hang on the gap, and the coefficient above all on the assumption that electrons and holes have the same relaxation time. At 600 K they hold only for a perfect crystal, since a real one's defects can outnumber so few carriers. At 600 K the coefficient can be tens of μV/K off, since the sums count no state over 18 kT from the Fermi level. At 300 K the gap is too wide for the sums to give them."]}, "run_times": {"this_property": ["r²SCAN+SOC single point with band energies, 5 runs (15 atoms, 81 k-points): from 16 s (bands at 32 k-points) to 80 s (bands at 80 k-points) on 16 vCPUs, summing to 3.1 min.", "Gaussian-process model of a hybrid's correction to the bands, 3 runs: 1 to 2 s each on 4 vCPUs (Intel Xeon), summing to 4 s.", "HSE06+SOC single point with band energies, 5 runs (15 atoms, 3×3×3 k-mesh, bands at 6 k-points, light settings): 2.1 to 3.9 min each on 32 vCPUs (Intel Xeon), summing to 16 min.", "BoltzTraP2, band interpolation and Boltzmann transport (15 atoms, 4 bands, 175 irreducible k-points): 3 s on 4 vCPUs (Intel Xeon).", "BoltzTraP2, band interpolation and search for valleys (15 atoms, 4 bands, 175 irreducible k-points): 2 s on 4 vCPUs (Intel Xeon).", "Together these used 9.2 vCPU-hours."]}}